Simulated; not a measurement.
{"formula": "Dy2Fe17C3", "space_group": "R-3m", "property": "orbital make-up of the electronic states", "method": {"name": "r²SCAN, with Löwdin's projections of the states", "program": "our DFT code", "known_error": "In our tests on 61 crystals, our DFT code and VASP agreed within 0.05 eV on a centre and 1 point on a share nine times in ten, but another choice of orbitals often changes a share by 10 to 60% of itself, and typically moves a centre by 0.1 eV, or by 0.3 for an early metal's d and 0.7 for a metal's p."}, "notes": ["Our DFT code projects the states on free atoms' orbitals, made orthogonal by Löwdin's method, and our own script averages over energy, so counts and shares are approximate.", "A shell's centre is the mean energy of the middle 80% of its filled states, over all its element's atoms, and its marks are the means around their 10% and 90% points. Its count includes its share of the bonds, so a formally empty shell has one too.", "Energies are from the Fermi level, and states are counted down to −12 eV, or −17 for Dy 5d and C 2p. A shell may have gaps between its marks, so its centre is a mean and needn't be a level. Weight in a distant band can pull a mark far out, and the centre too.", "Densities of states are of both spins, and are converged to about 5%, except beside narrow peaks and in dips. Those at the Fermi level are averaged over about 0.1 eV, so beside a steep edge they take in its tail.", "The rest of the states lies in shells that aren't named, such as most elements' outer s, or in no orbital, as between the atoms. Most metals' empty p shells aren't projected on, so their neighbours' counts and shares take in part of that weight.", "The d shell of Dy is wide enough to take in part of the neighbours' states, so its weight in the filled states and at the Fermi level can be too high.", "The remaining notes are on the crystal's structure and ground state.", "Dy is calculated as trivalent, with its 4f electrons held in the core, so their moment and levels are left out. Its PAW file is pslibrary's, regenerated with an added f projector that was set by agreement with VASP.", "r²SCAN puts the magnetic metals Cr, Fe and Co too low in energy beside many of their compounds, so one that has been made can seem unstable, most of all where that element is among its competing phases.", "r²SCAN can give a metal moments that are too large, or that the real one lacks, and can choose the wrong order."], "structure": {"cell": {"a": 8.699, "c": 12.532}, "sites": [["Dy", "6c", 0, 0, 0.3414], ["Fe", "6c", 0, 0, 0.0963], ["Fe", "9d", 0.5, 0, 0.5], ["Fe", "18f", 0.2834, 0, 0], ["Fe", "18h", 0.1628, 0.8372, 0.1796], ["C", "9e", 0.5, 0, 0]], "relaxed_in": "r²SCAN", "starting_structure": "a calculated one from the Materials Project"}, "values": {"filled_shells": {"Dy 5d": {"electrons_per_atom": 2.3, "centre_eV": -2.83, "lower_mark_eV": null, "upper_mark_eV": -0.5}, "Fe 3d": {"electrons_per_atom": 6.7, "centre_eV": -2.63, "lower_mark_eV": -4.7, "upper_mark_eV": -0.9}, "C 2p": {"electrons_per_atom": 3.5, "centre_eV": -4.52, "lower_mark_eV": -6.2, "upper_mark_eV": -1.4}}, "states_at_the_fermi_level_per_eV_per_atom": 0.51, "mean_states_per_eV_per_atom_in_ranges_from_the_fermi_level": {"−1.5 to 0 eV": 1.0, "−0.3 to 0 eV": 0.53, "0 to 0.3 eV": 0.48, "0 to 1.5 eV": 0.66}, "shares_at_the_fermi_level_percent": {"Fe 3d": 61, "C 2p": 16, "Dy 5d": 9, "the rest": 14}, "states_at_the_fermi_level_per_eV_per_atom_of_its_element": {"Dy 5d": 0.49, "Fe 3d": 0.41, "C 2p": 0.6}}, "ground_state": {"method": "r²SCAN", "program": "our DFT code", "energy_above_hull_meV_per_atom": 46, "magnetic_order_without_4f_moments": "ferromagnetic"}, "notes_on_the_results": {"notes": ["Part of Dy 5d lies far down, among the s bands, which pull its lower mark down to −8.1 eV, so that isn't given as a value.", "Within 1.5 eV of the Fermi level the density of states, per eV and atom and averaged over about 0.1 eV, is highest (1.59) at −1.40 eV. Within 1.5 eV of the Fermi level it is lowest (0.47) at +0.25 eV."]}, "run_times": {"this_property": ["Our DFT code, r²SCAN single point with density of states (22 atoms, 6×6×6 k-mesh, 10×10×10 k-mesh for the density of states, spin-polarised): 1.9 min on 16 vCPUs (AMD EPYC)."]}}